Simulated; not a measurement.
{"formula": "Lu2Mn12P7", "space_group": "P-6", "property": "relaxed structure and formation energy", "method": {"name": "r²SCAN", "program": "dft", "known_error": "On magnetic metals in our tests, it missed measured formation enthalpies by 0.08 eV per atom and volumes by 2% on average. Its competing phases and elements may have used any of our builds. Put on one zero, their energies agreed within 0.13 meV per atom in nine of ten, but about one magnetic run in fifty ended in another state."}, "notes": ["A learned potential took the relaxation's first steps, and DFT finished it. No distortion of lower symmetry was looked for, except any that an order of spins or orbitals brings, so the crystal may be unstable against one.", "The hull is built from a list of measured and predicted phases of these elements, in the same method. Most of those were relaxed by a learned potential and then loosely by DFT, which in a few left the potential's cell as it was.", "In our tests the cohesive energies of 22 transition metals missed by 0.4 eV per atom on average, and a compound carries its elements' errors in proportion.", "The states at the Fermi level are averaged over about 0.1 eV.", "A label such as Lu1 counts that element's sites, in the structure's order.", "Our list of phases has no other structure of this formula, so none was compared.", "A non-collinear magnetic order, of which none was calculated, may be lower.", "r²SCAN can give a metal moments that are too large, or that the real one lacks, and can choose the wrong order.", "r²SCAN's large moments on Mn made several metals' volumes over 5% too large in our tests."], "caution": "Some of these results are doubtful; see the notes after them.", "values": {"formation_energy_eV_per_atom": -0.751, "energy_above_hull_meV_per_atom": 3, "cohesive_energy_eV_per_atom": 4.14, "band_gap_eV": 0.0, "states_at_fermi_level_per_eV_per_atom": 0.55, "unenhanced_sommerfeld_coefficient_mJ_per_K2_per_mol_of_atoms": 1.31, "density_g_per_cm3": 7.05, "volume_Å3_per_atom": 13.74, "magnetic_order": "antiferromagnetic", "kind_of_order_is_decided_in_this_method": true, "net_moment_μB_per_formula_unit": 0.0, "dimensions_of_bonding": 3, "is_polar": false, "nearest_neighbours_Å": {"Mn–P": 2.3, "Lu–P": 2.83}, "neighbours": {"Lu1 and Lu2": "6 P at 2.83 to 2.84 Å, 12 Mn at 3.11 to 3.63 Å and 2 Lu at 3.63 Å [LuP₆ trigonal prism]", "Mn1 and Mn3": "4 P at 2.35 to 2.41 Å, 5 Mn at 2.63 to 2.86 Å and 3 Lu at 3.11 to 3.29 Å [MnP₄ tetrahedron, angles 98 to 114°]", "Mn2": "4 P (1 at 2.30, 2 at 2.39 and 1 at 2.42 Å), 7 Mn at 2.63 to 2.81 Å and 1 Lu at 3.25 Å [MnP₄ tetrahedron, angles 98 to 118°]", "Mn4": "5 P (1 at 2.53, 2 at 2.57 and 2 at 2.64 Å) and 7 Mn at 2.78 to 2.86 Å", "P1": "9 Mn (3 at 2.30 and 6 at 2.64 Å)", "P2": "7 Mn at 2.35 to 2.57 Å and 2 Lu at 2.84 Å", "P3": "7 Mn at 2.37 to 2.53 Å and 2 Lu at 2.83 Å"}, "lowest_mixture_of_other_formulas": [{"formula": "LuMn5P3", "space_group": "P2_1/m", "share_of_atoms": 0.857, "formation_energy_eV_per_atom": -0.787, "structure_is_by_analogy": true}, {"formula": "Mn2P", "space_group": "Pnma", "share_of_atoms": 0.143, "formation_energy_eV_per_atom": -0.553, "structure_is_by_analogy": true}], "energy_above_that_mixture_meV_per_atom": 3}, "structure": {"cell": {"a": 9.584, "c": 3.628}, "sites": [["Lu", "1a", 0, 0, 0], ["Lu", "1d", "1/3", "2/3", 0.5], ["Mn", "3j", 0.0992, 0.3822, 0], ["Mn", "3j", 0.3908, 0.2187, 0], ["Mn", "3k", 0.0521, 0.7653, 0.5], ["Mn", "3k", 0.5337, 0.1034, 0.5], ["P", "1e", "2/3", "1/3", 0], ["P", "3j", 0.0859, 0.6206, 0], ["P", "3k", 0.2455, 0.0443, 0.5]], "relaxed_in": "r²SCAN", "before_relaxation": {"source": "a calculated one from the Materials Project", "space_group": "P-6", "cell": {"a": 9.486, "c": 3.588}, "sites": [["Lu", "1a", 0, 0, 0], ["Lu", "1d", "1/3", "2/3", 0.5], ["Mn", "3j", 0.0938, 0.3815, 0], ["Mn", "3j", 0.3903, 0.2195, 0], ["Mn", "3k", 0.0658, 0.7736, 0.5], ["Mn", "3k", 0.5317, 0.0951, 0.5], ["P", "1e", "2/3", "1/3", 0], ["P", "3j", 0.0859, 0.6241, 0], ["P", "3k", 0.2492, 0.0511, 0.5]]}}, "notes_on_the_results": {"notes": ["Through its 6 P, each Lu shares faces with 2 Lu, edges with 12 Mn, and corners with 18 Mn. Through their 4 P, Mn1 and Mn3 each share edges with 3 Lu and 5 Mn, and corners with 2 Lu and 14 Mn (Mn–P–Mn 98 to 140°). Through its 4 P, Mn2 shares edges with 1 Lu and 7 Mn, and corners with 4 Lu and 12 Mn (Mn–P–Mn 99 to 140°). Through its 5 P, Mn4 shares edges with 1 Lu and 11 Mn, and corners with 4 Lu and 12 Mn (Mn–P–Mn 111 to 137°).", "The formation energy is relative to hcp Lu (ferromagnetic in r²SCAN, unlike the real metal; the moments lower that metal by about 25 meV per Lu atom), antiferromagnetic δ-Mn (lower in r²SCAN than its usual form) and black P (measured enthalpies usually start from red P or else from white P, which lies higher).", "The Mn₂P in the mixture lies 18 meV per atom below a measured form, which is in space group P-62m (COD 1539073).", "The relaxed crystal is itself among the listed phases, one from the Materials Project, and the Materials Project or the COD lists a sample in its space group.", "In its magnetic order, a distortion strains the crystal by up to 0.3% and shifts atoms by up to 0.04 Å, which is averaged out in the structure that is given."]}, "run_times": {"relaxation_and_ground_state": ["The learned potential PET-OMat, first guess at the structure, which DFT may not use (21 atoms): 10 s on 4 vCPUs (AMD EPYC).", "r²SCAN single point (21 atoms, 63 k-points, spin-polarised): 49 s on 4 vCPUs (AMD EPYC).", "r²SCAN single point, 111 runs (spin-polarised): from 15 s (21 atoms, 176 k-points, light settings) to 2.3 min (42 atoms, 252 k-points) on 16 vCPUs, summing to 76 min.", "r²SCAN relaxation, 13 runs (spin-polarised): from 28 s (21 atoms, 160 k-points, 2 steps) to 3.4 min (42 atoms, 84 k-points, 6 steps) on 16 vCPUs (AMD EPYC), summing to 21 min.", "r²SCAN single point (21 atoms, 176 k-points, spin-polarised, light settings): 3.4 min on 16 vCPUs (AMD EPYC).", "r²SCAN single point with band energies (42 atoms, 252 k-points, bands at 140 k-points, spin-polarised): 5.9 min on 16 vCPUs (AMD EPYC).", "Together these used 28 vCPU-hours."]}}